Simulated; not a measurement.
{"material": "amorphous Ge₂₆Te₃₉Se₃₅", "family": "selector and phase-change alloys", "design": {"base": "Ge", "second": "Se", "second_percent": 35, "third": "Te", "third_percent": 39, "fourth": null, "fourth_percent": 0}, "nominal_atomic_percent": {"Ge": 26.0, "Se": 35.0, "Te": 39.0}, "method": "One cell of this glass, which learned potentials quenched from the melt and DFT then relaxed. One cell's values scatter about the glass's. The melts were cooled under a load, which was chosen to bring six trial glasses near their measured densities. So fast a quench leaves more disorder than a real glass has, and the composition may really crystallise or unmix. VASP then calculated the cells in r²SCAN+rVV10 at one k-point, without spin. A cell counts as relaxed if no force is over 0.15 eV/Å. A learned potential proposes how the ions follow a strain or a field, and directions in which it slides are pinned. That can leave one cell's modulus a fifth too high. The moduli are Voigt's averages, an upper bound. Neighbours are counted within 0.4 Å of the sum of their covalent radii but not across four-membered rings, and their means are over the atoms. The mean bond length averages each kind of bond's median. The formation energy is from the elements' crystals and molecules, whose runs had their own cutoff and k-meshes, with no correction. The electrons' responses are plain r²SCAN's. The spectrum is of independent electrons on a finer mesh, with the empty bands raised by HSE06's shift. Tauc's line is fitted where α is 100,000 to 400,000 per cm. The index is at 1550 nm, from that spectrum alone. The index leaves out the defects' absorption, below the Tauc gap or under 0.25 eV in r²SCAN. A nearly gapless cell's index can be a fifth from the others'.", "check_against_measurements": {"summary": "Against measurements on chalcogenide films and glasses, this method's mean error, and its root-mean-square error in a change, were: density 3% low and 4% (32 cases, and 1 with no value); Young's modulus 14% low and 20% (32 cases); index 7% high and 11% (18 cases); dielectric constant κ 4% high and 24% (8 cases, and 2 with no value); Tauc gap 22% low and 29% (27 cases). Over amorphous materials of all sorts, they were 1% high and 2% for 50 bond lengths, and 1% high and 13% for 53 coordination numbers. Between like materials the Tauc gap did no better than predicting no change. There were too few cases to judge dielectric constant κ. No formation energy or thermal conductivity was compared.", "properties": {"density": {"bar": "met", "least_change_taken_as_resolved": "10%"}, "Young's modulus": {"bar": "missed, with an error in a change of 20%, against a bar of 13% and 44% for predicting no change", "least_change_taken_as_resolved": "22%"}, "refractive index": {"bar": "missed, with an error in a change of 11%, against a bar of 3.5% and 22% for predicting no change", "least_change_taken_as_resolved": "13%"}, "mean bond length": {"bar": "missed, with an error in a change of 2.7% among films, against a bar of 2% and 22% for predicting no change", "least_change_taken_as_resolved": "4%"}, "mean coordination number": {"bar": "missed, with an error in a change of 13% (15% among films), against a bar of 10% and 69% for predicting no change", "least_change_taken_as_resolved": "17%"}}, "failed": {"Tauc gap, between like materials": "an error in a change of 29%, against a bar of 9% and 24% for predicting no change"}}, "atoms_in_the_cell": {"Ge": 26, "Se": 35, "Te": 39}, "density_g_per_cm3": 4.898, "youngs_modulus_gpa": 17.866, "mean_coordination": 2.6, "mean_bond_length_angstrom": 2.533, "formation_energy_ev_per_atom": -0.068, "refractive_index": 3.332, "tauc_gap_ev": 0.855, "bulk_modulus_gpa": 14.488, "shear_modulus_gpa": 6.901, "hse06_gap_between_levels_at_gamma_ev": 1.132, "failures": ["It gave no response to a field. The electrons didn't reach self-consistency."], "structure_from_the_learned_potential": {"cubic_cell_side_angstrom": 14.836, "positions_angstrom": {"Ge": [[12.511, 0.387, 1.706], [3.768, 12.452, 14.058], [5.583, 2.44, 7.377], [12.041, 3.741, 6.209], [11.731, 8.971, 7.912], [14.224, 3.202, 12.052], [14.151, 13.835, 3.987], [0.958, 12.462, 6.083], [8.778, 8.025, 10.257], [1.182, 5.479, 4.534], [8.095, 1.388, 9.726], [5.769, 14.476, 4.767], [3.688, 11.461, 10.802], [13.87, 0.387, 9.998], [9.778, 6.764, 13.517], [1.256, 6.319, 12.468], [14.796, 2.612, 2.576], [9.111, 2.603, 7.718], [12.863, 12.57, 12.19], [0.832, 10.191, 12.68], [14.74, 8.818, 6.109], [10.037, 12.761, 13.466], [5.714, 9.562, 9.382], [3.294, 2.809, 4.393], [5.005, 13.531, 1.83], [5.993, 6.157, 8.065]], "Se": [[11.194, 10.92, 12.449], [10.291, 4.69, 7.774], [2.253, 2.003, 2.403], [7.455, 2.914, 6.016], [2.859, 13.905, 0.828], [4.045, 1.003, 5.993], [1.719, 10.259, 5.487], [1.643, 10.293, 10.472], [11.166, 8.141, 10.079], [0.893, 6.716, 6.527], [4.381, 4.371, 8.042], [8.611, 8.665, 12.565], [7.707, 6.028, 14.403], [5.792, 0.936, 9.178], [13.245, 1.273, 4.003], [3.438, 13.495, 11.973], [1.645, 13.831, 4.25], [7.405, 13.949, 6.41], [4.353, 7.843, 8.466], [14.104, 1.684, 0.489], [0.511, 4.43, 13.723], [4.857, 12.417, 3.94], [11.776, 14.412, 13.228], [13.357, 12.902, 9.91], [4.982, 4.271, 3.985], [14.756, 12.179, 13.574], [5.992, 12.228, 0.067], [13.43, 12.66, 5.891], [1.501, 3.456, 5.784], [1.799, 13.403, 8.106], [13.273, 12.983, 1.979], [0.183, 0.945, 12.022], [12.926, 8.785, 4.581], [7.98, 9.692, 8.8], [14.046, 9.436, 8.285]], "Te": [[6.452, 0.8, 13.296], [7.543, 5.731, 10.109], [2.979, 6.079, 2.744], [2.871, 9.952, 14.422], [4.392, 4.223, 12.227], [5.332, 8.58, 5.139], [11.713, 2.972, 12.843], [8.272, 2.478, 12.109], [10.808, 3.734, 1.762], [5.067, 3.014, 14.622], [10.651, 11.263, 7.416], [5.386, 9.871, 11.966], [14.162, 4.235, 9.643], [11.201, 5.476, 11.677], [9.399, 12.716, 1.143], [7.269, 6.763, 5.881], [11.155, 1.101, 7.033], [10.076, 4.214, 4.389], [0.788, 7.822, 1.985], [3.713, 6.611, 13.358], [11.716, 1.928, 9.866], [7.86, 13.064, 11.949], [11.441, 7.706, 0.48], [9.948, 0.702, 1.442], [6.268, 0.861, 2.499], [13.944, 5.051, 2.997], [7.95, 9.647, 1.901], [1.636, 5.791, 9.974], [4.712, 11.774, 8.463], [9.728, 7.622, 2.573], [9.272, 10.528, 5.088], [14.172, 8.105, 12.8], [8.001, 3.744, 0.682], [1.801, 10.383, 2.158], [11.426, 7.241, 5.991], [5.642, 8.158, 2.46], [9.061, 13.19, 4.58], [9.215, 13.85, 9.705], [0.634, 0.853, 7.97]]}}, "structure_relaxed_by_dft": {"cubic_cell_side_angstrom": 14.835, "positions_angstrom": {"Ge": [[12.482, 0.254, 1.895], [4.275, 12.544, 13.607], [5.516, 2.48, 7.386], [12.01, 3.695, 6.149], [11.656, 8.965, 7.855], [14.237, 3.255, 12.068], [14.263, 13.674, 4.081], [1.176, 12.361, 6.17], [8.741, 7.965, 10.225], [1.124, 5.465, 4.458], [8.042, 1.422, 9.821], [5.78, 14.526, 4.798], [3.547, 11.694, 10.579], [13.992, 0.41, 9.988], [9.734, 6.736, 13.594], [1.165, 6.452, 12.589], [14.82, 2.457, 2.628], [9.09, 2.617, 7.797], [12.996, 12.578, 12.098], [0.975, 10.277, 12.728], [14.76, 8.836, 6.185], [10.198, 12.74, 13.416], [5.618, 9.554, 9.381], [3.28, 2.788, 4.378], [5.329, 13.574, 1.72], [5.941, 6.144, 7.989]], "Se": [[11.256, 10.965, 12.183], [10.31, 4.674, 7.76], [2.256, 1.821, 2.442], [7.437, 2.961, 6.091], [3.43, 14.149, 0.413], [4.015, 1.009, 5.999], [1.928, 10.106, 5.958], [1.636, 10.253, 10.454], [11.122, 8.059, 9.999], [0.799, 6.655, 6.486], [4.273, 4.412, 7.942], [8.622, 8.618, 12.543], [7.588, 5.998, 14.261], [5.712, 1.124, 9.308], [13.317, 1.143, 4.124], [3.124, 13.7, 11.666], [1.781, 13.577, 4.181], [7.394, 13.986, 6.453], [4.291, 7.805, 8.442], [14.1, 1.438, 0.59], [0.363, 4.541, 13.801], [4.965, 12.509, 3.858], [11.888, 14.42, 13.125], [13.587, 12.919, 9.841], [4.93, 4.301, 4.003], [14.777, 12.225, 13.598], [6.533, 12.145, 0.346], [13.645, 12.526, 6.054], [1.442, 3.44, 5.714], [2.001, 13.51, 8.108], [12.968, 12.79, 2.279], [0.293, 1.033, 12.0], [12.974, 8.93, 4.595], [7.92, 9.664, 8.82], [13.953, 9.351, 8.359]], "Te": [[6.257, 0.894, 13.426], [7.463, 5.683, 10.049], [2.91, 6.037, 2.657], [2.975, 10.096, 14.485], [4.243, 4.305, 12.263], [5.227, 8.63, 5.155], [11.727, 2.916, 12.815], [8.21, 2.462, 12.248], [10.725, 3.544, 1.702], [4.949, 3.136, 14.682], [10.578, 11.252, 7.34], [5.303, 10.238, 11.912], [14.167, 4.351, 9.685], [11.165, 5.45, 11.755], [10.027, 12.399, 1.115], [7.221, 6.829, 5.829], [11.15, 1.091, 7.058], [10.032, 4.135, 4.318], [0.636, 7.575, 1.724], [3.69, 6.788, 13.309], [11.772, 1.858, 9.843], [7.878, 13.129, 12.208], [11.226, 7.61, 0.754], [9.973, 0.538, 1.397], [6.371, 0.976, 2.627], [13.909, 4.891, 2.917], [7.834, 9.719, 1.932], [1.606, 5.9, 10.114], [4.721, 11.733, 8.262], [9.302, 7.413, 2.648], [9.196, 10.565, 4.962], [14.15, 8.291, 12.866], [7.826, 3.787, 0.719], [1.426, 10.189, 1.975], [11.469, 7.301, 5.874], [5.434, 8.37, 2.442], [9.036, 13.256, 4.597], [8.966, 13.781, 9.764], [0.732, 0.891, 7.963]]}}, "run_times": ["melt and quench on a learned NEP in LAMMPS, and an anneal on PET-MAD-S 1.6, 6 runs (100 atoms): 1,046 to 1,864 s each on 4 vCPUs (AMD EPYC).", "r²SCAN+rVV10 relaxation in VASP, 6 runs (100 atoms): 862 to 1,329 s each on 16 vCPUs (AMD EPYC, Intel Xeon).", "r²SCAN response to a field in VASP, with no result, 3 runs: 167 to 11,402 s each on 16 vCPUs (AMD EPYC, Intel Xeon).", "r²SCAN+rVV10 elastic constants in VASP, 6 runs (100 atoms): 848 to 1,336 s each on 16 vCPUs (AMD EPYC, Intel Xeon).", "HSE06 levels in VASP, 4 runs (100 atoms): 193 to 292 s each on 16 vCPUs (AMD EPYC, Intel Xeon).", "r²SCAN optical spectrum in VASP, 4 runs (100 atoms): 697 to 1,085 s each on 16 vCPUs (AMD EPYC, Intel Xeon).", "r²SCAN response to a field in VASP (100 atoms): 1,621 s on 16 vCPUs (Intel Xeon).", "r²SCAN+rVV10 force constants in VASP (100 atoms): 823 s on 16 vCPUs (Intel Xeon)."]}